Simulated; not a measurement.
{"material": "amorphous Sb₅₄Ge₁₅Se₃₁", "nominal_atomic_percent": {"Ge": 15.0, "Sb": 54.0, "Se": 31.0}, "how_its_cells_were_made": "A learned potential (a NEP) cooled 6 melts of about 100 atoms (starting temperature 1200 K) at 0.7 K/ps, under 0.3 GPa, and another, PET-MAD, annealed them. VASP, in r²SCAN+rVV10 without spin, then relaxed each glass's atoms and volume at 0 K. The melts were cooled under a load, which was chosen to bring six trial glasses near their measured densities. So fast a quench leaves more disorder than a real glass has, and the composition may really crystallise or unmix.", "cell": "Number 6 of 6. One cell's values scatter about the glass's.", "atoms_in_the_cell": {"Ge": 15, "Sb": 54, "Se": 31}, "structure": {"method": "A learned potential's quench, last relaxed in r²SCAN+rVV10 by our DFT code.", "cubic_cell_side_angstrom": 14.438, "positions_angstrom": {"Ge": [[14.39, 8.02, 3.48], [0.99, 0.15, 5.63], [6.47, 9.55, 8.11], [4.62, 11.41, 9.98], [10.34, 1.24, 10.01], [7.81, 1.92, 0.76], [5.93, 3.69, 12.89], [13.99, 5.58, 3.32], [10.5, 4.87, 10.62], [0.04, 0.08, 0.79], [3.46, 5.92, 13.52], [3.36, 4.88, 11.24], [2.63, 10.42, 3.35], [5.52, 9.72, 5.81], [12.41, 7.45, 12.57]], "Sb": [[10.42, 8.87, 3.74], [4.62, 12.66, 12.32], [6.26, 12.22, 4.97], [1.57, 5.47, 6.93], [3.33, 13.58, 9.06], [8.06, 3.73, 4.43], [1.89, 8.53, 1.54], [7.12, 0.95, 4.24], [7.91, 2.31, 9.46], [14.28, 10.57, 1.02], [3.85, 2.04, 13.52], [5.3, 14.08, 6.97], [6.01, 5.92, 14.4], [14.33, 9.1, 9.03], [0.79, 1.99, 2.57], [4.67, 8.72, 9.93], [4.26, 6.51, 3.91], [2.88, 9.16, 5.7], [14.1, 14.23, 9.14], [11.48, 2.59, 2.02], [4.51, 12.27, 2.71], [6.91, 13.42, 13.93], [11.97, 10.84, 8.87], [14.19, 12.51, 6.79], [2.68, 4.04, 0.85], [10.62, 6.3, 14.19], [11.26, 12.47, 4.87], [5.38, 0.9, 1.26], [1.84, 13.44, 12.2], [10.4, 2.68, 5.83], [7.83, 6.3, 5.9], [11.93, 5.99, 6.95], [0.08, 4.53, 10.51], [5.2, 4.32, 2.25], [10.02, 0.61, 3.82], [13.78, 3.85, 7.75], [5.03, 5.89, 6.7], [9.98, 9.12, 10.16], [14.16, 7.74, 6.45], [6.57, 8.61, 12.14], [8.22, 10.96, 11.6], [2.16, 8.23, 13.0], [4.12, 1.85, 5.43], [6.71, 8.11, 3.95], [11.42, 0.91, 14.05], [8.33, 0.89, 6.9], [6.7, 10.97, 1.09], [12.83, 12.49, 11.07], [1.89, 10.87, 7.83], [9.91, 10.54, 13.96], [11.76, 0.66, 7.81], [13.73, 4.11, 1.09], [9.01, 4.08, 1.75], [9.95, 12.85, 7.44]], "Se": [[0.45, 11.47, 3.4], [11.67, 2.9, 11.27], [12.48, 8.57, 1.96], [2.18, 2.88, 10.74], [10.23, 13.66, 11.23], [12.24, 6.6, 10.27], [9.09, 8.27, 0.51], [1.79, 12.88, 0.34], [9.01, 5.82, 12.19], [11.73, 9.68, 5.74], [1.01, 11.19, 11.25], [9.51, 11.27, 3.28], [12.17, 9.8, 12.71], [2.06, 1.7, 7.13], [6.79, 11.8, 8.92], [7.91, 2.35, 12.83], [9.16, 4.48, 8.69], [13.6, 1.2, 4.48], [1.97, 6.39, 9.97], [9.06, 14.31, 1.0], [11.82, 5.36, 4.4], [12.4, 13.38, 1.11], [8.68, 8.73, 7.85], [5.68, 4.62, 10.66], [14.03, 1.23, 13.19], [2.61, 14.27, 3.92], [0.06, 6.69, 13.48], [4.98, 9.85, 13.84], [1.44, 4.57, 4.44], [5.17, 0.25, 10.66], [5.38, 3.4, 7.27]]}}, "density": {"method": "The volume that VASP's r²SCAN+rVV10 gave after the learned potential's quench.", "known_error": "It was about 4% under the measured density in 32 chalcogenide glasses and films.", "g_per_cm3": 5.58}, "thermal_conductivity": {"method": "Calculated by the harmonic theory of Allen and Feldman, in r²SCAN+rVV10 without spin, by our plane-wave PAW DFT code. That relaxed the cell's atoms again at its volume, to 0.003 eV/Å, and found its force constants by perturbation theory, at 300 eV and Γ. They were interpolated to 4×4×4 wavevectors. The long-ranged forces of the Born charges are left out in this cell, where the filled and empty levels at that k-point, which may be a defect's, lie within 0.5 eV, and the levels there are smeared by 0.05 eV. A mode's diffusivity sums its couplings to the others by the heat flux, and we gave that sum's delta function a Gaussian's standard deviation of 0.35 meV, which is four spacings of the lower half of the modes. The modes have Bose–Einstein statistics, and the structure is frozen at every temperature. Anharmonicity, the long free paths of sound waves, any electrons' heat and a film's interfaces are left out.", "known_error": "It usually reads low, and it failed its check on changes. For about 35 chalcogenide glasses and films at room temperature, it gave a median of about 0.75 of the measured value, and 0.6 to 1.15 for eight in ten. Most bulk selenides read about 0.7, as did Ge₂Sb₂Te₅, the best-measured film, while one laboratory's films and two Te-rich glasses mostly read high. It followed the changes among bulk Ge–Ga–Se glasses, but among like tellurides it did worse than assuming none. Other temperatures are unchecked, and many such glasses soften or crystallise below 600 K.", "at_300_k_w_per_m_k": 0.154, "along_x_y_and_z_at_300_k_w_per_m_k": [0.155, 0.154, 0.154], "by_temperature_w_per_m_k": {"100 K": 0.143, "150 K": 0.15, "200 K": 0.152, "250 K": 0.154, "300 K": 0.154, "400 K": 0.155, "500 K": 0.155, "600 K": 0.155}}, "run_times": ["r²SCAN+rVV10 relaxation, perturbation theory and Allen–Feldman sums in our DFT code (100 atoms): 925 s on 16 vCPUs (AMD EPYC)."]}